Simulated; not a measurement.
{"formula": "AlPO4", "space_group": "P3_121", "property": "point defect", "of": {"defect": "F on O's site", "site": ["O", "6c", 0.1229, 0.7069, 0.2694]}, "method": {"name": "HSE06 supercell at one k-point, with the atoms held where r²SCAN left them after a search in PBEsol, and corrected for its size", "program": "VASP 6.6.1, with our DFT code for the band gap and the permittivities, and pydefect 0.10.1 for the correction"}, "notes": ["Only the nearest neighbours are listed, so longer bonds may be left out.", "The remaining notes are on the crystal's structure and ground state.", "The gap in r²SCAN is typically 20 to 30% too narrow, by our tests."], "caution": "Some of these results are doubtful; see the notes after them.", "values": {"host_band_gap_eV": 7.71, "stable_charges": [1, -1], "transition_levels": [{"charges": "+1/-1", "above_valence_band_eV": 4.55, "below_conduction_band_eV": 3.16}]}, "structure": {"cell": {"a": 4.952, "c": 10.972}, "sites": [["Al", "3a", 0.4658, 0, "1/3"], ["P", "3b", 0.4659, 0, "5/6"], ["O", "6c", 0.1229, 0.7069, 0.2694], ["O", "6c", 0.1557, 0.7413, 0.7833]], "relaxed_in": "r²SCAN", "starting_structure": "a measured one from the Crystallography Open Database"}, "ground_state": {"method": "r²SCAN", "program": "our DFT code", "energy_above_hull_meV_per_atom": 0, "magnetic_order": "none"}, "notes_on_the_results": {"notes": ["Charges from +1 to −1 were calculated, in a supercell of 72 atoms whose images lie 9.9 Å apart. There, at one mean-value k-point, away from Γ, VASP relaxed 13 defect structures with PBEsol, and then, with r²SCAN, the best at each charge that the defect held. A relaxation stops, often at its first step in the second functional, once it is predicted to gain under 4 meV more in the first or 8 meV in the second, and that gain is counted. One that runs out of steps may have up to 50 meV left. The size correction (after Kumagai and Oba) uses a static permittivity of 4.5. Of two sites it is on the one that is lowest at a charge of +1, by 0.01 eV in PBEsol. Its other charges were started only there, and on another site its levels may differ.", "VASP then ran HSE06 on three of the defect's structures and on the perfect cell, with the atoms held. Those are the states that were stable in r²SCAN or might become so, and the hybrid hasn't tested any other charge. The valence-band top is the perfect cell's highest level, moved by r²SCAN's step from its k-point to the true top, and the gap of 7.7 eV is HSE06's by our DFT code.", "As the Fermi level rises through the gap, the defect's charge goes from +1 to −1. (+1/−1) lies 4.55 eV above the valence-band top and 3.16 eV below the conduction-band bottom. It takes more than one electron at once (negative U), and there the charge 0 lies 0.24 eV higher.", "Counting from the valence-band top, the study from r²SCAN's energies, in the same gap, has (+1/−1) at 4.52 eV.", "At a charge of +1, it has 1 P at 1.67 Å and 1 Al at 1.89 Å, where O had 1 P at 1.53 Å and 1 Al at 1.74 Å. At a charge of −1, it has 1 Al at 1.71 Å, where O had 1 P at 1.53 Å and 1 Al at 1.74 Å (of which 1 P is now 2.70 Å away), and lies 1.5 Å off the site.", "HSE06 often makes so wide a gap too narrow, by a few tenths of an eV or, in the widest, by over 2 eV, so levels may lie further from one edge or both than is given, and one just inside the true gap may be missed."], "on_the_method": {"known_error": "Twenty donors' levels were 0.13 eV from measured ones on average, but the eight deeper than 0.1 eV were 0.3 off and the worst 1.2."}}, "run_times": {"this_property": ["Our DFT code, r²SCAN single point (18 atoms, 75 k-points): 11 s on 4 vCPUs (AMD EPYC).", "Our DFT code, HSE06 single point with band energies (18 atoms, 36 k-points, bands at 1 k-point): 36 s on 16 vCPUs (AMD EPYC).", "Our DFT code, r²SCAN single point with band energies (18 atoms, 108 k-points, bands at 4 k-points): 8 s on 4 vCPUs (AMD EPYC).", "Our DFT code, r²SCAN DFPT Γ-point phonons, permittivity and Born charges with their ground state (18 atoms, 75 k-points, further k-points of its own for the field's response): 34 s on 16 vCPUs (AMD EPYC).", "pydefect, finite-size charge corrections, 14 runs: 2 to 3 s each on 4 vCPUs (AMD EPYC), summing to 30 s.", "Its runs, timed or not, include those on the perfect crystal, and the semilocal search for the defect's structures."]}}